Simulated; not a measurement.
{"formula": "Lu3Os4Si13", "space_group": "Pm-3n", "property": "relaxed structure and formation energy", "method": {"name": "r²SCAN", "program": "dft", "known_error": "On alloys and other crystals with few anions or none in our tests, it missed measured formation enthalpies by 0.05 eV per atom and volumes by 1.5% on average. Its competing phases and elements may have used any of our builds. Put on one zero, their energies agreed within 0.13 meV per atom in nine of ten, but about one magnetic run in fifty ended in another state."}, "notes": ["A learned potential took the relaxation's first steps, and DFT finished it. No distortion of lower symmetry was looked for, except any that an order of spins or orbitals brings, so the crystal may be unstable against one.", "The values with spin–orbit coupling rest on a further run, with no atom moved. All the others leave it out.", "The hull is built from a list of measured and predicted phases of these elements, in the same method. Most of those were relaxed by a learned potential and then loosely by DFT, which in a few left the potential's cell as it was.", "In our tests the cohesive energies of 22 transition metals missed by 0.4 eV per atom on average, and a compound carries its elements' errors in proportion.", "The states at the Fermi level are averaged over about 0.1 eV.", "A label such as Si1 counts that element's sites, in the structure's order.", "The formation energy is relative to hcp Lu (ferromagnetic in r²SCAN, unlike the real metal; the moments lower that metal by about 25 meV per Lu atom), hcp Os and diamond Si.", "Our list of phases has no other structure of this formula, so none was compared."], "structure": {"cell": {"a": 8.719}, "sites": [["Lu", "6c", 0.25, 0, 0.5], ["Os", "8e", 0.25, 0.25, 0.25], ["Si", "2a", 0, 0, 0], ["Si", "24k", 0, 0.1379, 0.2806]], "relaxed_in": "r²SCAN", "before_relaxation": {"source": "a calculated one from the Materials Project", "space_group": "Pm-3n", "cell": {"a": 8.76}, "sites": [["Lu", "6c", 0.25, 0, 0.5], ["Os", "8e", 0.25, 0.25, 0.25], ["Si", "2a", 0, 0, 0], ["Si", "24k", 0, 0.1378, 0.284]]}}, "values": {"formation_energy_eV_per_atom": -0.43, "energy_above_hull_meV_per_atom": 113, "cohesive_energy_eV_per_atom": 5.74, "band_gap_eV": 0.0, "states_at_fermi_level_per_eV_per_atom": 0.25, "unenhanced_sommerfeld_coefficient_mJ_per_K2_per_mol_of_atoms": 0.58, "density_g_per_cm3": 8.27, "volume_Å3_per_atom": 16.57, "magnetic_order": "none", "formation_energy_with_spin_orbit_eV_per_atom": -0.424, "band_gap_with_spin_orbit_eV": 0.0, "states_at_fermi_level_with_spin_orbit_per_eV_per_atom": 0.26, "dimensions_of_bonding": 3, "is_polar": false, "nearest_neighbours_Å": {"Os–Si": 2.4, "Si–Si": 2.4, "Lu–Os": 3.08}, "neighbours": {"Lu": "4 Os at 3.08 Å and 12 Si (8 at 3.14 and 4 at 3.17 Å)", "Os": "6 Si at 2.40 Å and 3 Lu at 3.08 Å", "Si1": "12 Si at 2.73 Å [icosahedron]", "Si2": "2 Os at 2.40 Å, 6 Si (1 at 2.40, 1 at 2.73 and 4 at 3.00 Å) and 3 Lu (2 at 3.14 and 1 at 3.17 Å)"}, "lowest_mixture_of_other_formulas": [{"formula": "OsSi2", "space_group": "Cmce", "share_of_atoms": 0.6, "formation_energy_eV_per_atom": -0.479, "structure_is_from": "the Materials Project"}, {"formula": "Lu10Si17", "space_group": "Imm2", "share_of_atoms": 0.386, "formation_energy_eV_per_atom": -0.629, "structure_is_by_analogy": true}, {"formula": "LuSi", "space_group": "Cmcm", "share_of_atoms": 0.014, "formation_energy_eV_per_atom": -0.848, "structure_is_from": "the Materials Project"}], "energy_above_that_mixture_meV_per_atom": 113}, "notes_on_the_results": {"notes": ["The relaxed crystal is itself among the listed phases, one from the Materials Project, and the Materials Project or the COD lists a sample in its space group.", "No lower state came from starting with parallel or opposed spins."]}, "run_times": {"relaxation_and_ground_state": ["The learned potential PET-MAD, first guess at the structure, which DFT may not use (40 atoms): 16 s on 4 vCPUs (AMD EPYC).", "r²SCAN single point, 9 runs (40 atoms): from 15 s (4×4×4 k-mesh, light settings) to 3.0 min (54 k-points, spin-polarised, light settings) on 4 vCPUs, summing to 8.7 min.", "r²SCAN single point, 2 runs (80 atoms, spin-polarised, light settings): 4 s (3×3×3 k-mesh) and 5 s (32 k-points) on one H100 GPU.", "r²SCAN relaxation, 2 runs (40 atoms): 31 s (54 k-points, 6 steps) and 49 s (128 k-points, 3 steps) on 4 vCPUs.", "r²SCAN single point with band energies, 2 runs (40 atoms, 5×5×5 k-mesh, bands at 36 k-points): 1.8 to 2.2 min each on 4 vCPUs (Intel Xeon Platinum 8375C).", "r²SCAN single point with density of states (40 atoms, 32 k-points, 256-point k-mesh for the density of states): 52 s on 4 vCPUs (Intel Xeon Platinum 8488C).", "r²SCAN+SOC single point with density of states (40 atoms, 32 k-points, 256-point k-mesh for the density of states): 52 s on 16 vCPUs (AMD EPYC).", "Together these used 75 vCPU-minutes and 9 s of an H100."]}}